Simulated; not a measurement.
{"formula": "V2AlC", "space_group": "P6_3/mmc", "property": "dilute substitutional solute", "of": {"solute": "Ta"}, "method": {"name": "r²SCAN supercell, relaxed in a fixed cell and corrected for its strain", "program": "dft", "known_error": "In pure non-magnetic metals, plain r²SCAN missed 22 measured heats of solution by 0.13 eV on average and up to 0.5, 32 changes of volume by 0.6 Å³ and up to 3.8, with transition metals' the worst, and 18 bindings with a vacancy by 0.07 eV and up to 0.2, and all three heats at saturation were 0.3 to 0.7 eV too high; no compound was checked."}, "notes": ["One atom of Ta took the place of one of V or Al or C in a supercell of 96 atoms that repeats every 10.0 Å, and the atoms were relaxed in the fixed cell. Each of three unlike sites was calculated.", "No site between the atoms was calculated. Each relaxation kept its starting symmetry, so a lower form with less would have been missed. Zero-point motion and the entropy of vibrations are left out."], "values": {"replaces": "V", "heat_of_solution_from_its_element_eV": -0.62, "chemical_potential_of_the_replaced_atom_for_that_heat_from_its_element_eV": -0.86, "heat_of_solution_at_saturation_eV": 0.26, "change_of_volume_Å3_per_solute_atom": 4.4}, "structure": {"cell": {"a": 2.885, "c": 13.116}, "sites": [["V", "4f", "1/3", "2/3", 0.5856], ["Al", "2c", "1/3", "2/3", 0.25], ["C", "2a", 0, 0, 0]], "relaxed_in": "r²SCAN", "starting_structure": "a calculated one from the Materials Project"}, "ground_state": {"method": "r²SCAN", "program": "dft", "energy_above_hull_meV_per_atom": 0, "magnetic_order": "none"}, "notes_on_the_results": {"notes": ["Its heat of solution on V is −0.62 eV, counted from bcc Ta (space group Im-3m), so dissolving it gives off heat. That is for the growth of the host that favours the solute most, with a chemical potential, counted from the element at 0 K, of −0.86 eV for V, in equilibrium with solid VAl₃ from the Materials Project and solid V₁₂Al₃C₈ from the Materials Project. It would be 0.26 eV on Al and 7.99 eV on C, in the growth that favours each. So those differences aren't site preferences. In a growth in which the host is poorest in V, the Ta prefers the site of V to that of Al by 1.39 eV. In a growth in which the host is poorest in Al, the Ta prefers the site of V to that of Al by 0.16 eV. In a growth in which the host is poorest in C, the Ta prefers the site of V to that of Al by 0.57 eV. At saturation the heat on V is 0.26 eV, with chemical potentials, counted from the elements at 0 K, of −0.57 eV for Ta and −0.55 eV for V, in equilibrium with solid TaAl₃ from the Materials Project, solid Ta₂C from the Materials Project and solid Ta₃AlC₂ from the Materials Project. The higher that is, the less dissolves.", "Relaxing moves the nearest atoms: 3 C by 0.05 Å outwards on average. By the cell's stress and the host's bulk modulus, each atom of Ta would swell the crystal by 4.4 Å³, or 37% of a mean atom's volume. The Ta has next to no moment."]}, "run_times": {"this_property": ["Choice of a supercell: 2 s on 16 vCPUs (Intel Xeon).", "r²SCAN single point, 3 runs (8 atoms, 2,160 k-points): 7 to 13 s each on 4 vCPUs, summing to 32 s.", "r²SCAN single point, 6 runs (96 atoms): from 73 s (18 k-points, spin-polarised) to 5.0 min (180 k-points, spin-polarised) on 16 vCPUs (AMD EPYC), summing to 15 min.", "r²SCAN relaxation in a fixed cell, 7 runs (96 atoms, 18 k-points): from 39 s (4 steps) to 89 s (spin-polarised, 3 steps) on 16 vCPUs (AMD EPYC), summing to 8.0 min.", "Together these used 6.3 vCPU-hours.", "Its runs, timed or not, include those on the perfect crystal, but not any shared ones behind its elements' energies and its competing phases."]}}